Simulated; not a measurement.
{"formula": "Ti3SiC", "space_group": "Pnma", "property": "relaxed structure and formation energy", "method": {"name": "r²SCAN", "program": "dft", "known_error": "On alloys and other crystals with few anions or none in our tests, it missed measured formation enthalpies by 0.05 eV per atom and volumes by 1.5% on average. Its competing phases and elements may have used any of our builds. Put on one zero, their energies agreed within 0.13 meV per atom in nine of ten, but about one magnetic run in fifty ended in another state."}, "notes": ["A learned potential took the relaxation's first steps, and DFT finished it. No distortion of lower symmetry was looked for, except any that an order of spins or orbitals brings, so the crystal may be unstable against one.", "The hull is built from a list of measured and predicted phases of these elements, in the same method. Most of those were relaxed by a learned potential and then loosely by DFT, which in a few left the potential's cell as it was.", "In our tests the cohesive energies of 22 transition metals missed by 0.4 eV per atom on average, and a compound carries its elements' errors in proportion.", "The states at the Fermi level are averaged over about 0.1 eV.", "A label such as Ti1 counts that element's sites, in the structure's order.", "The formation energy is relative to ω-Ti (lower in r²SCAN than its usual form), diamond Si and graphite."], "values": {"formation_energy_eV_per_atom": -0.875, "energy_above_hull_meV_per_atom": 0, "cohesive_energy_eV_per_atom": 6.14, "band_gap_eV": 0.0, "states_at_fermi_level_per_eV_per_atom": 0.54, "unenhanced_sommerfeld_coefficient_mJ_per_K2_per_mol_of_atoms": 1.27, "density_g_per_cm3": 4.54, "volume_Å3_per_atom": 13.43, "magnetic_order": "none", "dimensions_of_bonding": 3, "is_polar": false, "nearest_neighbours_Å": {"Ti–C": 2.08, "Ti–Si": 2.61}, "neighbours": {"Ti1": "3 C (1 at 2.10 and 2 at 2.13 Å), 2 Si at 2.75 and 2.96 Å and 11 Ti at 2.86 to 3.15 Å", "Ti2": "2 C at 2.13 Å (96° apart), 3 Si (2 at 2.64 and 1 at 2.73 Å) and 9 Ti at 2.86 to 3.15 Å", "Ti3": "1 C at 2.08 Å, 4 Si (2 at 2.61 and 2 at 2.63 Å) and 8 Ti at 2.95 to 3.15 Å", "Si": "9 Ti at 2.61 to 2.96 Å", "C": "6 Ti (1 at 2.08, 1 at 2.10 and 4 at 2.13 Å) [CTi₆ octahedron, angles 84 to 96°]"}, "shortest_distances_of_other_pairs_Å": {"Si–Si": 3.15}, "lowest_mixture_of_other_formulas": [{"formula": "Ti15Si9C", "space_group": "P6_3mc", "share_of_atoms": 0.556, "formation_energy_eV_per_atom": -0.85, "structure_is_by_analogy": true}, {"formula": "Ti3C2", "space_group": "Fddd", "share_of_atoms": 0.444, "formation_energy_eV_per_atom": -0.903, "structure_is_from": "Alexandria"}], "energy_above_that_mixture_meV_per_atom": -2}, "structure": {"cell": {"a": 7.21, "b": 3.155, "c": 11.811}, "sites": [["Ti", "4c", 0.0236, 0.25, 0.1039], ["Ti", "4c", 0.1671, 0.25, 0.5016], ["Ti", "4c", 0.2955, 0.25, 0.7913], ["Si", "4c", 0.4186, 0.25, 0.1725], ["C", "4c", 0.1575, 0.25, 0.9457]], "relaxed_in": "r²SCAN", "before_relaxation": {"source": "a guess, made by putting other elements into another crystal's structure, and relaxing or resizing it with learned potentials", "space_group": "Pnma", "cell": {"a": 7.167, "b": 3.178, "c": 11.837}, "sites": [["Ti", "4c", 0.0234, 0.25, 0.1043], ["Ti", "4c", 0.1683, 0.25, 0.5025], ["Ti", "4c", 0.2949, 0.25, 0.7917], ["Si", "4c", 0.4184, 0.25, 0.1724], ["C", "4c", 0.1569, 0.25, 0.9448]]}}, "notes_on_the_results": {"notes": ["Through its 3 C, Ti1 shares edges with 3 Ti, and corners with 9 Ti (Ti–C–Ti 90 to 179°). Through its 2 C, Ti2 shares an edge with 1 Ti, and corners with 8 Ti (Ti–C–Ti 89 to 178°). Through its 1 C, Ti3 shares corners with 5 Ti (Ti–C–Ti 89 to 179°). That count leaves out Si.", "Another structure of this formula, one from Alexandria in space group Cmcm, lies 8 meV per atom above the crystal.", "The relaxed crystal is itself among the listed phases, one built by analogy with a form of Ce₃SiC.", "No lower state came from starting with parallel or opposed spins."]}, "run_times": {"relaxation_and_ground_state": ["The learned potential PET-MAD, first guess at the structure, which DFT may not use (20 atoms): 15 s on 4 vCPUs (AMD EPYC).", "r²SCAN single point, 2 runs (20 atoms): 18 s (165 k-points, light settings) and 27 s (36 k-points, spin-polarised) on 4 vCPUs (AMD EPYC).", "r²SCAN single point, 9 runs (20 atoms): from 13 s to 26 s (both of those: 165 k-points, spin-polarised, light settings) on 16 vCPUs (AMD EPYC), summing to 2.6 min.", "r²SCAN relaxation (20 atoms, 144 k-points, 5 steps): 18 s on 16 vCPUs (AMD EPYC).", "r²SCAN single point with band energies (20 atoms, 180 k-points, bands at 162 k-points): 22 s on 16 vCPUs (AMD EPYC).", "Together these used 56 vCPU-minutes."]}}